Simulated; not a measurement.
{"formula": "SrCaSi", "space_group": "P-62m", "property": "orbital make-up of the electronic states", "method": {"name": "r²SCAN, with Löwdin's projections of the states", "program": "our DFT code", "known_error": "In our tests on 61 crystals, our DFT code and VASP agreed within 0.05 eV on a centre and 1 point on a share nine times in ten, but another choice of orbitals often changes a share by 10 to 60% of itself, and typically moves a centre by 0.1 eV, or by 0.3 for an early metal's d and 0.7 for a metal's p."}, "notes": ["Our DFT code projects the states on free atoms' orbitals, made orthogonal by Löwdin's method, and our own script averages over energy, so counts and shares are approximate.", "A shell's centre is the mean energy of the middle 80% of its filled states, over all its element's atoms, and its marks are the means around their 10% and 90% points. Its count includes its share of the bonds, so a formally empty shell has one too.", "Energies are from the Fermi level, and states are counted down to −17 eV. A shell may have gaps between its marks, so its centre is a mean and needn't be a level. Weight in a distant band can pull a mark far out, and the centre too.", "Densities of states are of both spins, and are converged to about 5%, except beside narrow peaks and in dips. Those at the Fermi level are averaged over about 0.1 eV, so beside a steep edge they take in its tail.", "The rest of the states lies in shells that aren't named, such as most elements' outer s, or in no orbital, as between the atoms. Most metals' empty p shells aren't projected on, so their neighbours' counts and shares take in part of that weight.", "The empty d shells of Sr and Ca are projected on for the shares, and not for the counts.", "The d shells of Sr and Ca are wide enough to take in part of the neighbours' states, so their weight at the Fermi level can be too high."], "caution": "The crystal's structure or ground state is in some doubt; see the notes after the results.", "structure": {"cell": {"a": 8.069, "c": 4.841}, "sites": [["Sr", "3f", 0.4188, 0, 0], ["Ca", "3g", 0.7434, 0, 0.5], ["Si", "1a", 0, 0, 0], ["Si", "2d", "1/3", "2/3", 0.5]], "relaxed_in": "r²SCAN", "starting_structure": "a calculated one from the Open Quantum Materials Database"}, "values": {"filled_shells": {"Si 3p": {"electrons_per_atom": 4.4, "centre_eV": -1.39, "lower_mark_eV": -2.6, "upper_mark_eV": -0.6}}, "states_at_the_fermi_level_per_eV_per_atom": 0.006, "mean_states_per_eV_per_atom_in_ranges_from_the_fermi_level": {"−1.5 to 0 eV": 0.76, "−0.3 to 0 eV": 0.025, "0 to 0.3 eV": 0.013, "0 to 1.5 eV": 0.7}, "shares_at_the_fermi_level_percent": {"Si 3p": 45, "Ca 3d": 22, "Sr 4d": 20, "the rest": 12}, "states_at_the_fermi_level_per_eV_per_atom_of_its_element": {"Sr 4d": 0.004, "Ca 3d": 0.004, "Si 3p": 0.009}}, "ground_state": {"method": "r²SCAN", "program": "our DFT code", "energy_above_hull_meV_per_atom": 41, "magnetic_order": "none"}, "notes_on_the_results": {"notes": ["Within 1.5 eV of the Fermi level the density of states, per eV and atom and averaged over about 0.1 eV, is highest (1.59) at +1.00 eV. Within 1.5 eV of the Fermi level it is lowest (0.004) at +0.05 eV.", "The remaining notes are on the crystal's structure and ground state.", "The crystal lies 41 meV per atom above another structure of this formula, a measured one (COD 1528697) in space group Pnma.", "The ground state's bands, in r²SCAN, touch or overlap only slightly, and that functional can close a real gap."]}, "run_times": {"this_property": ["Our DFT code, r²SCAN single point with density of states, 2 runs (9 atoms, 200 k-points, 1,400-point k-mesh for the density of states): 15 to 34 s each on 16 vCPUs.", "Of these, the runs added for the analysis of the shells (methods run: r²SCAN) used 4.0 vCPU-minutes.", "Of these, the runs added for the analysis of the Fermi level (methods run: r²SCAN) used 9.1 vCPU-minutes.", "A calculation may also rest on runs that weren't added for it."]}}